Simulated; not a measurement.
{"film": "amorphous In–Ga–Zn oxide (In:Ga:Zn = 1:3:6)", "defect": "an oxygen vacancy", "method": "Plane-wave PAW DFT in VASP 6.6.1, with the potentials In_d, Ga_d_GW, Zn, O and H, at 450 eV, in a periodic amorphous cell of about 72 metal atoms, made self-consistent at the one k-point (¼, ¼, ¼). Each run begins with a rough one in PBEsol, which in a charged cell gives a BRMIX warning, as it starts from neutral atoms. Every run is a single point at a structure that r²SCAN relaxed in our DFT code, in a cell that a learned potential had quenched. A defect's structure is a minimum from a search about one site. It needn't be the lowest there, nor its charge the stable one. The cell has one defect for about 100 O, and a uniform background cancels any charge. Its O are matched to the perfect film's by the least movement, which also names any vacant site, and a distance from the defect is from the nearest of that site and its H. r²SCAN and LAK are meta-GGAs, and HSE06 is a screened hybrid. A hyperfine coupling, as ESR or ENDOR sees it, is between the cell's one unpaired electron and a nucleus, with the atoms at rest, scalar relativity and no spin–orbit coupling. It has an isotropic (Fermi contact) part and a dipolar one, and its principal values include both. The core's polarisation is included for O, and left out for the metals. The nuclear g-factors are 5.586 for ¹H, −0.758 for ¹⁷O, 1.231 for ¹¹⁵In, 1.344 for ⁶⁹Ga and 0.350 for ⁶⁷Zn, from PySCF's table. An atom's spin is that within its own sphere, so the atoms' spins add up to less than one, and H's small sphere holds only about 37% of a neutral H atom's. The spread is the share of the atoms over which the spin lies, by the participation ratio of their spins' sizes. The pattern's standard deviation is that in field of all the ESR lines together, resolved splittings included, from the couplings of all the cell's In, Ga and H, taken as those isotopes, over all directions, at a g of 2 and in a much greater field. It isn't one line's width, and where one nucleus gives most of it, ESR may see separate lines. In, Ga and Zn count as bonded to O within 2.65, 2.35 and 2.5 Å, and to H within 2.45, 2.2 and 2.25, and H to O within 1.3.", "film's_making": "The film is modelled by 8 cubic, periodic and stoichiometric cells of 154 atoms, with no surface and no hydrogen of their own. A learned potential cooled each from a melt, at 10 K/ps from 1,900 to 700 K, at no pressure. r²SCAN relaxed the cells to zero pressure, though a cube keeps a shear stress of about 1 GPa, and aged them: it put a vacancy (neutral, and +2) or a proton at each O, or a hydride beside each metal atom, relaxed, undid that and relaxed again, and kept any form that was over 0.04 eV lower with no O–O or metal–metal bond. A wider search can still find lower ones. A sputtered or ALD film isn't made so, and its structure may differ.", "known_errors": "Such a form is almost never the stable one, and many sites have none. Of about 2,100, 99% lay over the mean of the two neighbouring charges in HSE06, and a neutral H atom by 1.7 to 3.2 eV. In eight small radicals in r²SCAN, each element's largest principal values were on average within 3% of those of PySCF with all electrons. In another, whose spin lies in a p orbital of O, r²SCAN's isotropic part there was 50% too large, and HSE06's 4%. At a Zn with spin in its d shell, the core's term that is left out can exceed the isotropic coupling. In six defects' cells in r²SCAN, four k-points moved the largest isotropic coupling by at most 3%, though in three the gap closed, so a larger cell, which wasn't tried, might not hold the electron so. LAK's and HSE06's values are at r²SCAN's structure, and would differ at their own. No second code has repeated a film.", "lab_check": "Against the largest principal values at ten nuclei, of interstitial Zn in ZnSe, H in CaF₂, muonium in MgO and the radicals ZnH, GaO and InO, HSE06's median miss was 5%, with eight within 30%, which passes our bars of 15% and three quarters. r²SCAN's was 5%, and LAK's 6%. But the only Ga and In among them, in GaO and InO, were 46 and 68% too small in HSE06, 30 and 44% in r²SCAN, and 10 and 12% in LAK. We found no measured coupling of a vacancy, or in a film.", "series": "Hyperfine couplings: oxygen vacancies in amorphous In–Ga–Zn oxide (In:Ga:Zn = 1:3:6)", "cell": {"name": "cell 3, site 112", "atoms_with_no_defect": "In7 Ga21 Zn42 O84", "side_Å": 12.53, "film's_density_g/cm³": 5.44}, "charge": "+1", "metals_about_the_vacant_site_in_the_perfect_film": "GaZn3", "atoms_within_4_Å_of_the_defect_or_described_below,_by_their_numbers_in_this_cell,_xyz_in_Å": "the vacant site: 0.00 0.00 0.00; Zn 42: 0.30 -1.13 1.24; Zn 54: 1.03 0.77 -1.37; Zn 68: -0.26 1.67 1.40; O 104: -0.75 0.58 -2.27; O 149: -1.58 -1.63 1.50; Zn 29: -2.70 -0.08 0.92; Ga 17: -1.51 -1.13 -2.15; O 118: 1.55 -2.37 0.62; O 86: -1.15 2.85 0.16; O 109: 2.60 -0.27 -1.67; O 141: -1.82 1.00 2.35; O 95: -2.90 -0.79 -1.02; Zn 62: -1.81 2.19 -1.57; O 83: -0.51 -2.63 -1.92; O 87: 0.62 -0.88 3.18; O 85: 1.12 2.70 -1.87; O 120: 0.91 2.10 2.78; Zn 34: 0.89 -3.65 -0.57; In 1: -1.52 -0.75 3.53; O 79: 3.31 2.19 -0.22; Ga 25: 3.91 0.52 -0.63; Zn 67: -2.43 3.86 1.27", "electrons": "one more than O²⁻, OH⁻, H⁻ and H₂ need", "spin's_spread": {"r²SCAN": 0.085, "LAK": 0.083, "HSE06": 0.073}, "atom_with_the_most_spin_in_its_sphere": {"r²SCAN": "Zn 42", "LAK": "Zn 42", "HSE06": "Zn 42"}, "nuclei,_which_are_any_H_and_the_atoms_with_the_most_spin_or_contact_density": [{"nucleus": "⁶⁷Zn of atom 42", "neighbours": "O at 1.87, 1.96 and 1.98 Å; nearest metal Zn at 2.86 Å", "from_the_defect_Å": 1.7, "in_the_perfect_film": "O at 1.88, 1.96, 1.96 and 2.02 Å; nearest metal In at 2.94 Å", "moved_from_there_Å": 0.32, "spin_in_s,_p_and_d": {"r²SCAN": "0.037 0.042 0.008", "LAK": "0.037 0.043 0.008", "HSE06": "0.040 0.044 0.007"}, "isotropic_coupling_MHz": {"r²SCAN": 168, "LAK": 162, "HSE06": 174}, "principal_values_MHz": {"r²SCAN": [158, 161, 184], "LAK": [152, 155, 180], "HSE06": [165, 167, 191]}}, {"nucleus": "⁶⁷Zn of atom 68", "neighbours": "O at 1.87, 1.92 and 1.95 Å; nearest metal Zn at 2.86 Å", "from_the_defect_Å": 2.2, "in_the_perfect_film": "O at 1.89, 1.91, 1.93 and 2.05 Å; nearest metal Zn at 3.02 Å", "moved_from_there_Å": 0.3, "spin_in_s,_p_and_d": {"r²SCAN": "0.019 0.033 0.016", "LAK": "0.018 0.034 0.016", "HSE06": "0.022 0.036 0.013"}, "isotropic_coupling_MHz": {"r²SCAN": 82, "LAK": 75, "HSE06": 92}, "principal_values_MHz": {"r²SCAN": [72, 76, 97], "LAK": [64, 69, 91], "HSE06": [82, 85, 108]}}, {"nucleus": "⁶⁷Zn of atom 54", "neighbours": "O at 1.90, 2.00 and 2.00 Å; nearest metal Zn at 2.84 Å", "from_the_defect_Å": 1.88, "in_the_perfect_film": "O at 1.93, 1.96, 1.99 and 2.21 Å; nearest metal Zn at 2.80 Å", "moved_from_there_Å": 0.24, "spin_in_s,_p_and_d": {"r²SCAN": "0.023 0.025 0.010", "LAK": "0.021 0.025 0.012", "HSE06": "0.025 0.027 0.008"}, "isotropic_coupling_MHz": {"r²SCAN": 104, "LAK": 91, "HSE06": 109}, "principal_values_MHz": {"r²SCAN": [97, 100, 115], "LAK": [83, 86, 103], "HSE06": [102, 104, 121]}}, {"nucleus": "¹⁷O of atom 120", "neighbours_(and_how_many_O_each_metal_has)": "Zn at 1.82 Å (3 O), Zn at 1.87 Å (3 O), Zn at 1.88 Å (4 O)", "from_the_defect_Å": 3.6, "in_the_perfect_film": "Zn at 1.83 Å (3 O), Zn at 1.84 Å (3 O), Zn at 1.89 Å (4 O)", "moved_from_there_Å": 0.62, "spin_in_s,_p_and_d": {"r²SCAN": "0.002 0.034 0.000", "LAK": "0.003 0.036 0.000", "HSE06": "0.003 0.030 0.000"}, "isotropic_coupling_MHz": {"r²SCAN": -21.4, "LAK": -23.2, "HSE06": -20.6}, "principal_values_MHz": {"r²SCAN": [-14.5, -14.6, -34.9], "LAK": [-16.5, -16.7, -36.6], "HSE06": [-14.4, -14.4, -32.9]}}, {"nucleus": "¹⁷O of atom 104", "neighbours_(and_how_many_O_each_metal_has)": "Ga at 1.88 Å (4 O), Zn at 2.00 Å (3 O), Zn at 2.05 Å (4 O), Zn at 2.38 Å (5 O)", "from_the_defect_Å": 2.46, "in_the_perfect_film": "Ga at 1.90 Å (4 O), Zn at 1.99 Å (4 O), Zn at 2.05 Å (5 O), Zn at 2.21 Å (4 O)", "moved_from_there_Å": 0.29, "spin_in_s,_p_and_d": {"r²SCAN": "0.004 0.029 0.000", "LAK": "0.004 0.032 0.000", "HSE06": "0.004 0.027 0.000"}, "isotropic_coupling_MHz": {"r²SCAN": -33.2, "LAK": -32.4, "HSE06": -33.3}, "principal_values_MHz": {"r²SCAN": [-27.4, -27.5, -44.8], "LAK": [-26.4, -26.5, -44.4], "HSE06": [-27.5, -27.6, -44.9]}}, {"nucleus": "⁶⁷Zn of atom 67", "neighbours": "O at 1.97, 2.00, 2.03 and 2.08 Å; nearest metal Ga at 3.02 Å", "from_the_defect_Å": 4.73, "in_the_perfect_film": "O at 1.93, 1.99, 2.05 and 2.07 Å; nearest metal Ga at 3.00 Å", "moved_from_there_Å": 0.07, "spin_in_s,_p_and_d": {"r²SCAN": "0.002 0.001 0.001", "LAK": "0.002 0.001 0.001", "HSE06": "0.002 0.001 0.001"}, "isotropic_coupling_MHz": {"r²SCAN": 10.9, "LAK": 9.3, "HSE06": 8.7}, "principal_values_MHz": {"r²SCAN": [10.5, 10.7, 11.5], "LAK": [8.9, 9.0, 9.8], "HSE06": [8.4, 8.4, 9.2]}}], "ESR_pattern's_standard_deviation_mT": {"whole": {"r²SCAN": 5.4, "LAK": 3.5, "HSE06": 3.2}, "without_the_nucleus_that_adds_most": {"r²SCAN": 4.8, "LAK": 3.1, "HSE06": 2.9}}, "run_times": ["r²SCAN single point with spin, and hyperfine couplings, in VASP (153 atoms): 1,023 s on 16 vCPUs (Intel Xeon).", "LAK single point with spin, and hyperfine couplings, in VASP (153 atoms): 1,766 s on 16 vCPUs (AMD EPYC).", "HSE06 single point with spin, and hyperfine couplings, in VASP (153 atoms): 2,096 s on 32 vCPUs (Intel Xeon)."]}